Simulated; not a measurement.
{"formula": "Ba5Ta4O15", "space_group": "P-3m1", "property": "relaxed structure and ground state", "method": {"name": "r²SCAN0", "program": "dft", "in_general": "The crystal is relaxed with density functional theory in a plane-wave PAW code, using r²SCAN0, a hybrid of r²SCAN with a quarter of exact exchange, with spin. DFT starts from a learned potential's guess (PET-MAD or PET-OMat) where that lies near the starting structure, and from the starting structure too where the guess goes far. A few collinear magnetic orders are tried wherever a moment survives, and the relaxation keeps the starting symmetry unless such an order lowers it. All this is at 0 K, for perfectly ordered crystals, without zero-point energy, spin–orbit coupling, a Hubbard U or long-range dispersion forces. Here r²SCAN relaxes each crystal first and searches its magnetic orders. r²SCAN0 then relaxes it again on a coarser k-mesh, and its energy is corrected to the usual mesh by the change that r²SCAN shows between the two. In HSE06, where we tested it, that leaves an error of about 2 meV per atom in an insulator, and up to 20 in a metal. Where both functionals give a crystal no moments and a gap of over 0.15 eV, and r²SCAN shows that the coarser mesh displaces its structure, that is corrected in the same way."}, "structure": {"cell": {"a": 5.772, "c": 11.801}, "sites": [["Ba", "1a", 0, 0, 0], ["Ba", "2d", "1/3", "2/3", 0.2113], ["Ba", "2d", "1/3", "2/3", 0.5671], ["Ta", "2c", 0, 0, 0.3132], ["Ta", "2d", "1/3", "2/3", 0.8963], ["O", "3e", 0.5, 0, 0], ["O", "6i", 0.163, 0.837, 0.3852], ["O", "6i", 0.1691, 0.8309, 0.8098]], "relaxed_in": "r²SCAN0", "starting_structure": "a measured one from the Crystallography Open Database", "before_relaxation": {"space_group": "P-3m1", "cell": {"a": 5.789, "c": 11.82}, "sites": [["Ba", "1a", 0, 0, 0], ["Ba", "2d", "1/3", "2/3", 0.2128], ["Ba", "2d", "1/3", "2/3", 0.5696], ["Ta", "2c", 0, 0, 0.3141], ["Ta", "2d", "1/3", "2/3", 0.8971], ["O", "3e", 0.5, 0, 0], ["O", "6i", 0.1641, 0.8359, 0.3841], ["O", "6i", 0.1679, 0.8321, 0.8078]]}}, "values": {"volume_Å3_per_atom": 14.19, "density_g_per_cm3": 8.05, "formation_energy_eV_per_atom": -3.345, "band_gap_eV": 5.73, "least_direct_gap_eV": 5.75, "magnetic_order": "none"}, "measured": ["Measured at 298 K: a = 5.789 Å and c = 11.820 Å (Hojamberdiev et al., Dalton Transactions, 2016; COD 7039792). The relaxed volume is 0.8% smaller. In the measured cell, the relaxed fractional coordinates put every atom within 0.03 Å of its measured place."], "notes_on_the_results": {"notes": ["Relaxed Ba₅Ta₄O₁₅: space group P-3m1, 24 atoms in the primitive cell, 14.19 Å³ per atom, 8.05 g/cm³", "Neighbours: Ba1 and Ba2 have 12 O at 2.67 to 3.00 Å [BaO₁₂ cuboctahedron]. Ba3 has 12 O (3 at 2.74, 6 at 2.94 and 3 at 3.30 Å) [BaO₁₂ anticuboctahedron]. Ta1 has 6 O (3 at 1.84 and 3 at 2.23 Å) [TaO₆ octahedron, uneven bonds, angles 82 to 100°]. Ta2 has 6 O (3 at 1.93 and 3 at 2.07 Å) [TaO₆ octahedron, angles 88 to 95°]. O1 has 2 Ta at 2.07 Å (180° apart) and 4 Ba (2 at 2.89 and 2 at 3.00 Å). O2 has 1 Ta at 1.84 Å and 4 Ba (1 at 2.67, 1 at 2.74 and 2 at 2.94 Å). O3 has 2 Ta at 1.93 and 2.23 Å (171° apart) and 4 Ba (1 at 2.81, 2 at 2.90 and 1 at 3.30 Å). The shortest Ba–Ta distance is 3.54 Å and Ba–Ba 3.69 Å.", "Formation energy: −3.345 eV per atom, from bcc Ba (space group Im-3m), bcc Ta (space group Im-3m) and O₂ molecules.", "Magnetism: no moments.", "r²SCAN had relaxed the crystal to 14.38 Å³ per atom.", "Band gap (r²SCAN0): 5.73 eV, indirect, from A to Γ. At their nearest, the two edges' k-points lie 0.27 Å⁻¹ apart. The least direct gap is 5.75 eV, at A. On this structure r²SCAN's gap is 3.74 eV, and its least direct gap is 3.77 eV."]}, "run_times": {"this_calculation": ["r²SCAN single point, 2 runs (24 atoms): 4 s (9 k-points) and 10 s (36 k-points, spin-polarised) on 4 vCPUs (AMD EPYC).", "r²SCAN single point, 2 runs (24 atoms, 196 k-points): 5 to 6 s each on 16 vCPUs (AMD EPYC).", "r²SCAN relaxation (24 atoms, 36 k-points, 5 steps): 6 s on 16 vCPUs (AMD EPYC).", "r²SCAN0 relaxation (24 atoms, 9 k-points, 8 steps): 32 s on 16 vCPUs (AMD EPYC).", "r²SCAN single point with band energies (24 atoms, 36 k-points, bands at 46 k-points): 6 s on 16 vCPUs (AMD EPYC).", "r²SCAN single point with band energies (24 atoms, 36 k-points, bands at 9 k-points): 7 s on 4 vCPUs (AMD EPYC).", "r²SCAN0 single point with band energies (24 atoms, 36 k-points, bands at 1 k-point): 43 s on 16 vCPUs (AMD EPYC).", "Together these used 28 vCPU-minutes."]}}